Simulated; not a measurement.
{"formula": "Sr2P4O12·6H2O", "space_group": "P-1", "property": "spin–orbit splittings at the band edges", "method": {"name": "r²SCAN with spin–orbit coupling", "program": "dft", "known_error": "In our tests on 11 semiconductors with no atom heavier than tellurium, r²SCAN's split-off energies were typically 5% under the measured ones (in Carrier and Wei, arXiv:cond-mat/0403409), while its gaps are usually too narrow, and its spin splittings have had only one test against measurement (Sakano et al., arXiv:1205.3005)."}, "notes": ["The bands, and so the gap, were made self-consistent with spin–orbit coupling, with no atom moved.", "The crystal has an inversion, which with time reversal keeps every level twofold, so no band's spins are split.", "Coordinates of k are in the reciprocal axes of the conventional cell.", "The remaining notes are on the crystal's structure and ground state.", "The gap in r²SCAN is typically 20 to 30% too narrow, by our tests."], "caution": "The crystal's structure or ground state is in some doubt; see the notes after the results.", "values": {"r²SCAN_gap_without_the_coupling_eV": 6.18, "r²SCAN_gap_with_the_coupling_eV": 6.18, "valence_top_at": "zone-boundary point k = (0.5, −0.5, 0)", "conduction_bottom_at": "Γ", "valence_spin_splitting_meV": 0, "valence_spin_splitting_coefficient_α_eV_Å": 0, "conduction_spin_splitting_meV": 0, "conduction_spin_splitting_coefficient_α_eV_Å": 0}, "structure": {"cell": {"a": 6.617, "b": 7.335, "c": 8.576, "alpha": 102.08, "beta": 109.91, "gamma": 95.35}, "sites": [["Sr", "2i", 0.096, 0.254, 0.1912], ["H", "2i", 0.2306, 0.5108, 0.7407], ["H", "2i", 0.2517, 0.4665, 0.9129], ["H", "2i", 0.2823, 0.1442, 0.8972], ["H", "2i", 0.341, 0.3264, 0.5717], ["H", "2i", 0.3433, 0.5317, 0.5556], ["H", "2i", 0.4772, 0.2959, 0.0415], ["P", "2i", 0.2593, 0.8035, 0.2609], ["P", "2i", 0.3434, 0.9076, 0.6263], ["O", "2i", 0.1393, 0.8973, 0.1275], ["O", "2i", 0.1949, 0.9171, 0.7228], ["O", "2i", 0.2016, 0.8872, 0.4274], ["O", "2i", 0.2442, 0.4127, 0.5332], ["O", "2i", 0.2356, 0.595, 0.2239], ["O", "2i", 0.2425, 0.5714, 0.8575], ["O", "2i", 0.3177, 0.2592, 0.9896], ["O", "2i", 0.4813, 0.1192, 0.6756], ["O", "2i", 0.4946, 0.7677, 0.6385]], "relaxed_in": "r²SCAN", "starting_structure": "a calculated one from the Materials Project"}, "ground_state": {"method": "r²SCAN", "program": "dft", "energy_above_hull_meV_per_atom": 25, "magnetic_order": "none"}, "notes_on_the_results": {"notes": ["Without the coupling, neither edge is a threefold level that lies clear of the other bands, so no split-off energy is given.", "The remaining notes are on the crystal's structure and ground state.", "The crystal lies 25 meV per atom above another structure of this formula, one built by analogy with a form of CaH₆P₂O₉, in space group P-1 too but with its atoms arranged differently."]}, "run_times": {"this_property": ["r²SCAN+SOC single point with band energies (36 atoms, 36 k-points, with a search for the band edges over many further k-points): 40 s on 16 vCPUs (AMD EPYC)."]}}